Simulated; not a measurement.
{"formula": "KTcCl5", "space_group": "P-1", "property": "effective masses", "method": {"name": "r²SCAN+rVV10 without spin–orbit coupling or phonons, as the bare bands' conductivity masses, averaged over each edge's carriers at 300 K", "program": "The DFT code and BoltzTraP2 26.3.1", "known_error": "We have no test on magnets or on bands as narrow as its holes', whose masses depend strongly on the functional, and whose real carriers often hop as small polarons."}, "notes": ["A carrier's mass is the harmonic mean over directions.", "The distance to the next band is the least at one k-point, among the states within 0.1 eV of the edge.", "The moments are held in their order, which a real crystal may have lost at 300 K. Another order, even of nearly the same energy, can halve or double a heavy mass.", "Values are capped at 50 mₑ. A heavier mass is only rough, and the interpolation's noise can make it far too light.", "The remaining notes are on the crystal's structure and ground state.", "Without a U, the gap in r²SCAN+rVV10 of a compound with moments on an open d shell can be several times too narrow.", "r²SCAN+rVV10 can choose the wrong magnetic order, or give one to a crystal that really has none."], "caution": "Some of these results are doubtful; see the notes after them.", "values": {"electron_mass_mₑ": 1.3, "electron_masses_by_direction_mₑ": {"along [10−1]": 0.42, "at 20° from [101]": "over 50", "at 8° from the normal to the ac plane": "over 50"}, "electron_density_of_states_mass_mₑ": 5.0, "effective_density_of_conduction_states_at_300_K_per_cm3": 2.8e+20, "distance_to_the_next_conduction_band_of_its_spin_eV": 0.13, "hole_mass_mₑ": 5.2, "hole_masses_by_direction_mₑ": {"at 2° from [110]": 2.8, "at 5° from [1−10]": 4.5, "normal to the ab plane": "over 50"}, "hole_density_of_states_mass_mₑ": 5.9, "effective_density_of_valence_states_at_300_K_per_cm3": 3.6e+20, "distance_to_the_next_valence_band_of_its_spin_eV": 0.19}, "structure": {"cell": {"a": 6.548, "b": 6.887, "c": 8.872, "alpha": 77.15, "beta": 69.12, "gamma": 72.16}, "sites": [["K", "2i", 0.1534, 0.5388, 0.7263], ["Tc", "1a", 0, 0, 0], ["Tc", "1f", 0.5, 0, 0.5], ["Cl", "2i", 0.1322, 0.0381, 0.7044], ["Cl", "2i", 0.2429, 0.176, 0.014], ["Cl", "2i", 0.2598, 0.6857, 0.0228], ["Cl", "2i", 0.3368, 0.3076, 0.3639], ["Cl", "2i", 0.3785, 0.8088, 0.3779]], "relaxed_in": "r²SCAN+rVV10", "starting_structure": "a calculated one from the Alexandria database"}, "ground_state": {"method": "r²SCAN+rVV10", "program": "dft", "energy_above_hull_meV_per_atom": 51, "magnetic_order": "antiferromagnetic"}, "notes_on_the_results": {"notes": ["Electrons: 0.42 mₑ along [10−1], 99 at 20° from [101] and 390 at 8° from the normal to the ac plane, with a harmonic mean of 1.25. Their density-of-states mass, with all bands and valleys, is 5.03 mₑ. At the edge's own wavevector, the next band of its spin lies 0.16 eV higher. Among the states within 0.1 eV of the edge, that vertical distance falls to about 0.13 eV.", "Holes: 2.83 mₑ at 2° from [110], 4.45 at 5° from [1−10] and 450 normal to the ab plane, with a harmonic mean of 5.17. Their density-of-states mass, with all bands and valleys, is 5.95 mₑ. At the edge's own wavevector, the next band of its spin lies 0.28 eV lower. Among the states within 0.1 eV of the edge, that vertical distance falls to about 0.19 eV.", "The gap of these bands, 1.23 eV, is well under HSE06's, 2.31, so their edges may be other states than the real ones, or have other shapes.", "The magnetic cell is twice as large as the crystal's primitive cell. That folds the bands, so the next band can be the same one, brought from another wavevector.", "The remaining notes are on the crystal's structure and ground state.", "The crystal's relaxation began in space group C2/c with 14 atoms in the primitive cell, and didn't keep that symmetry."]}, "run_times": {"this_property": ["r²SCAN+rVV10 single point with band energies, 5 runs (28 atoms, 60 k-points, spin-polarised): from 28 s (bands at 42 k-points) to 4.7 min (bands at 296 k-points) on 16 vCPUs, summing to 12 min.", "BoltzTraP2, band interpolation and Boltzmann transport (28 atoms, 16 bands, 569 irreducible k-points): 5 s on 4 vCPUs (AMD EPYC).", "Together these used 3.1 vCPU-hours."]}}